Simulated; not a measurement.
{"formula": "Bi2FePd3O8", "space_group": "P-1", "property": "magnetic ground state among collinear orders", "method": {"name": "r²SCAN+U (U = 2.5 eV on Fe)", "program": "dft", "known_error": "On oxides and halides with a U in our tests, it told rightly whether a magnet has a net moment or is an antiferromagnet in 158 of 184, missed measured ordered moments by 0.3 μB on average, and gave an order to 10 of 11 that really have none. Its competing phases and elements may have used one too. Put on one zero, their energies agreed within 0.13 meV per atom in nine of ten, but about one magnetic run in fifty ended in another state."}, "notes": ["The moments are spins alone, and a site's is that within a sphere whose radius is about 0.4 of its atom's shortest bond.", "A label such as O1 counts that element's sites, in the structure's order.", "The values with spin–orbit coupling rest on a further run, with no atom moved and the spins started along c. All the others leave it out.", "The polarisation is averaged over about 0.1 eV.", "Moments that are too large can reverse the polarisation's sign, as they do in iron."], "caution": "Some of these results are doubtful; see the notes after them.", "values": {"magnetic_order": "ferromagnetic", "kind_of_order_is_decided_in_this_method": false, "net_moment_μB_per_formula_unit": 4.84, "magnetisation_T": 0.32, "site_moments_μB": {"Fe": 3.93, "O1": 0.09, "O2": 0.07, "O4": 0.09}, "spin_polarisation_at_fermi_level_percent": 58, "with_spin_orbit": {"sizes_of_spin_moments_μB": {"Fe": 3.93}, "net_spin_moment_μB_per_formula_unit": 4.85}, "without_it_on_the_same_k_points": {"sizes_of_spin_moments_μB": {"Fe": 3.93}, "net_spin_moment_μB_per_formula_unit": 4.87}, "list_of_orders": [{"order": "parallel spins", "energy_meV_per_magnetic_atom": 0}, {"order": "spins opposed in all of the Fe–Fe pairs at 5.56 Å, all at 6.05 Å and all at 6.47 Å", "energy_meV_per_magnetic_atom": 1.1}, {"order": "spins opposed in all of the Fe–Fe pairs at 5.56 Å, none at 6.05 Å and none at 6.47 Å", "energy_meV_per_magnetic_atom": 2.2}, {"order": "spins opposed in none of the Fe–Fe pairs at 5.56 Å, all at 6.05 Å and none at 6.47 Å", "energy_meV_per_magnetic_atom": 2.7}]}, "structure": {"cell": {"a": 5.561, "b": 6.051, "c": 6.466, "alpha": 114.38, "beta": 96.94, "gamma": 110.21}, "sites": [["Bi", "2i", 0.3568, 0.745, 0.6522], ["Fe", "1a", 0, 0, 0], ["Pd", "1b", 0, 0, 0.5], ["Pd", "1c", 0, 0.5, 0], ["Pd", "1e", 0.5, 0.5, 0], ["O", "2i", 0.0214, 0.3681, 0.2427], ["O", "2i", 0.1434, 0.8939, 0.2278], ["O", "2i", 0.3383, 0.3578, 0.6477], ["O", "2i", 0.3764, 0.1495, 0.9935]], "relaxed_in": "r²SCAN+U (U = 2.5 eV on Fe)", "starting_structure": "a guess, made by putting other elements into another crystal's structure, and relaxing or resizing it with learned potentials"}, "ground_state": {"method": "r²SCAN+U", "program": "dft", "energy_above_hull_meV_per_atom": 0}, "notes_on_the_results": {"notes": ["By their coarse meshes of k-points, the list's energies can be several meV off.", "The magnetic order is undecided, since the lowest states are too close to rank with confidence. One of them has opposed spins and no net moment, and the values are for another.", "This is the lowest state found from 13 collinear starts. The list's distances and energies, per Fe, are from rougher runs with fewer k-points, on the structure relaxed from parallel spins. With the two compared states relaxed and with the full k-points, the best other state lies 2.6 meV per Fe higher. The list leaves out further states, from +6.9 up.", "The electrons with a U may settle in several states, and this is the lowest that a search found in this cell.", "The ground state's Fermi level lies about 0.7 eV below a gap of about 0.4 eV, with 1 hole between them for every 14 atoms.", "The crystal comes out as a metal with its U, which suits insulators: a U favours moments, and an order of charges or orbitals that would open a gap can be missed."]}}